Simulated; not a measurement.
{"formula": "CsFeHfS3", "space_group": "P-1", "property": "refractive index and optical absorption", "method": {"name": "r²SCAN by independent particles, moved to HSE06's gap, without excitons, local fields, phonons or spin–orbit coupling", "program": "dft", "known_error": "We have no test on magnets, and in our tests on 54 other crystals with direct gaps over 1.2 eV, it missed the refractive index measured below the gap by 3% on average."}, "notes": ["HSE06 can open a false gap in a magnetic chalcogenide, pnictide or intermetallic compound of V, Cr, Fe, Co or Ni that is really a metal, or make a real gap far too wide: in one of our tests three times the measured one.", "The onsets share the error of HSE06's gap. In our tests on 44 magnetic insulators of 3d metals, HSE06 missed the measured gap, mostly an edge of absorption, by 0.7 eV on average, and was usually too wide.", "The remaining notes are on the crystal's structure and ground state.", "r²SCAN's large moments can open a gap in a chalcogenide or pnictide of Fe, Co or Ni that is really a metal, as FeSe is, though a real gap may also be over twice as wide.", "r²SCAN can choose the wrong magnetic order, or give one to a crystal that really has none.", "r²SCAN puts the magnetic metals Cr, Fe and Co too low in energy beside many of their compounds, so this crystal's energy above the hull may be too high."], "caution": "Some of these results are doubtful; see the notes after them.", "structure": {"cell": {"a": 7.489, "b": 9.102, "c": 9.724, "alpha": 116.29, "beta": 90.3, "gamma": 90.2}, "sites": [["Cs", "2i", 0.1234, 0.2685, 0.248], ["Cs", "2i", 0.3763, 0.7315, 0.7544], ["Fe", "2i", 0.1077, 0.4224, 0.9037], ["Fe", "2i", 0.3645, 0.5931, 0.1085], ["Hf", "2i", 0.1255, 0.8106, 0.3381], ["Hf", "2i", 0.3854, 0.1814, 0.6567], ["S", "2i", 0.1255, 0.7171, 0.0487], ["S", "2i", 0.1276, 0.9812, 0.6399], ["S", "2i", 0.1298, 0.3681, 0.6463], ["S", "2i", 0.3732, 0.6319, 0.3614], ["S", "2i", 0.3743, 0.023, 0.3594], ["S", "2i", 0.374, 0.3057, 0.9487]], "relaxed_in": "r²SCAN", "starting_structure": "a calculated one from the Alexandria database"}, "values": {"refractive_index_at_long_wavelengths": 2.73, "electronic_permittivity": 7.44, "refractive_index_at_589_nm": 2.87, "refractive_index_at_589_nm_by_polarisation": {"at 27° from b": 2.4, "at 59° from c": 2.89, "at 29° from a": 3.28}, "birefringence_at_long_wavelengths": 0.675, "birefringence_at_589_nm": 0.877, "abbe_number": null, "onset_of_direct_absorption_at_1_per_μm_eV": 0.97, "onset_above_band_gap_eV": 0.08, "onset_of_direct_absorption_at_10_per_μm_eV": 1.59, "direct_absorption_at_589_nm_per_μm": 12, "efficiency_of_an_ideal_solar_cell_0.5_μm_thick_by_direct_absorption_percent": 25.9}, "ground_state": {"method": "r²SCAN", "program": "dft", "energy_above_hull_meV_per_atom": 23, "magnetic_order": "antiferromagnetic"}, "notes_on_the_results": {"notes": ["Every transition is moved up by 0.50 eV, which makes the least direct gap 0.90 eV, as in HSE06. That is also its band gap, to within 0.02 eV.", "The transition across r²SCAN's least direct gap is forbidden or nearly so: its Kane energy 2|p|²/m is under 0.01 eV. The first transition at that point whose mean Kane energy is 1 eV or more lies 2.65 eV higher.", "Some polarisation reaches 1 per μm at 0.93 eV, and at 1.63 eV all of them do, a spread of 0.69 eV. The first polarisation lies at 54° from c and the last at 30° from b, 88° apart. In between, the strongest absorption falls back to 1.4 per μm, at 1.16 eV.", "Up to 8 eV, the mean ε₂, smoothed by 0.1 eV, has peaks of 3.7 at 1.7 eV, 4.7 at 2.6 eV, 5.1 at 3.8 eV and 6.2 at 7.7 eV.", "Light of 589 nm lies above the direct gap, so the index there is the real part of a complex one, which we haven't tested and which can change fast with the wavelength. The mean index rises by 0.1861 from 656 to 486 nm, for an Abbe number of 10.0, which doesn't count, since the crystal absorbs at or near those wavelengths.", "Sunlight (AM1.5G) offers 52.1 mA/cm² above the band gap of 0.89 eV, of which a film 500 nm thick on a mirror, with no reflection at its front, absorbs 46.5. With only the radiative loss of a perfect absorber with that gap, a film's efficiency would be 25.9%. That is as uncertain as the absorption near the edge.", "The shift exceeds the gap that it corrects, so the strength of the absorption near the edge is uncertain. Where that absorption is strong, the index is uncertain too, even at long wavelengths. In a magnet one shift for all transitions is crude, and those within an ion's own shell, which colour many such crystals, are missing.", "The remaining notes are on the crystal's structure and ground state.", "The crystal's relaxation began in space group P2_1/m with 12 atoms in the primitive cell, and didn't keep that symmetry."]}, "run_times": {"this_property": ["HSE06 single point with band energies, 2 runs (48 atoms, 6 k-points, bands at 3 k-points, spin-polarised): 3.8 to 4.6 min each on 32 vCPUs (Intel Xeon).", "PBEsol+U single point, 6 runs (48 atoms, 4 k-points, spin-polarised): 17 to 33 s each on 16 vCPUs (Intel Xeon), summing to 2.3 min.", "PBEsol+U search for the lowest filling of the orbitals (48 atoms, 4 k-points, spin-polarised, light settings): 7.2 min on 16 vCPUs (Intel Xeon).", "PBEsol+U single point, 2 runs (48 atoms, 4 k-points, spin-polarised): 91 s to 1.8 min each on 16 vCPUs (Intel Xeon).", "r²SCAN single point with independent-particle optics (48 atoms, 36 k-points, 571 bands, k·p interpolation between the k-points, spin-polarised): 11 min on 16 vCPUs (Intel Xeon).", "r²SCAN single point with independent-particle optics (48 atoms, 36 k-points, 1 k-point for the optics, 139 empty bands, spin-polarised): 5.4 min on 16 vCPUs (Intel Xeon).", "Together these used 12 vCPU-hours."]}}